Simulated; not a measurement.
{"formula": "NiTi2O2(PO4)2", "space_group": "P2_1/c", "property": "refractive index and optical absorption", "method": {"name": "r²SCAN+U by independent particles, moved to HSE06's gap, without excitons, local fields, phonons or spin–orbit coupling", "program": "dft", "known_error": "We have no test on magnets, and in our tests on 54 other crystals with direct gaps over 1.2 eV, it missed the refractive index measured below the gap by 3% on average."}, "notes": ["In a magnet one shift for all transitions is crude, and those within an ion's own shell, which colour many such crystals, are missing.", "The onsets share the error of HSE06's gap. In our tests on 44 magnetic insulators of 3d metals, HSE06 missed the measured gap, mostly an edge of absorption, by 0.7 eV on average, and was usually too wide.", "The remaining notes are on the crystal's structure and ground state.", "In our tests on oxides of divalent Mn or Ni, the gap in r²SCAN with a U was mostly too narrow, by up to 1.8 eV.", "r²SCAN+U can choose the wrong magnetic order, or give one to a crystal that really has none."], "caution": "The crystal's structure or ground state is in some doubt; see the notes after the results.", "structure": {"cell": {"a": 7.355, "b": 7.354, "c": 7.298, "beta": 119.21}, "sites": [["Ni", "2a", 0, 0, 0], ["Ti", "4e", 0.2642, 0.2229, 0.7899], ["P", "4e", 0.2461, 0.6253, 0.9947], ["O", "4e", 0.0589, 0.7456, 0.4078], ["O", "4e", 0.2199, 0.0013, 0.3147], ["O", "4e", 0.2284, 0.1606, 0.0014], ["O", "4e", 0.2565, 0.5111, 0.175], ["O", "4e", 0.4434, 0.7391, 0.0739]], "relaxed_in": "r²SCAN+U (U = 2.4 eV on Ni and 1.4 eV on Ti)", "starting_structure": "a calculated one from the Materials Project"}, "values": {"refractive_index_at_long_wavelengths": 1.91, "electronic_permittivity": 3.64, "refractive_index_at_589_nm": 1.95, "refractive_index_at_589_nm_by_polarisation": {"at 43° from a": 1.88, "along b": 1.89, "at 14° from c": 2.08}, "birefringence_at_long_wavelengths": 0.183, "birefringence_at_589_nm": 0.207, "abbe_number": 28, "onset_of_direct_absorption_at_1_per_μm_eV": 4.78, "onset_above_band_gap_eV": 0.12, "onset_of_direct_absorption_at_10_per_μm_eV": 5.05, "direct_absorption_at_589_nm_per_μm": 0, "efficiency_of_an_ideal_solar_cell_0.5_μm_thick_by_direct_absorption_percent": 0.0}, "ground_state": {"method": "r²SCAN+U", "program": "dft", "energy_above_hull_meV_per_atom": 0, "magnetic_order": "ferromagnetic", "kind_of_order_is_decided_in_this_method": false}, "notes_on_the_results": {"notes": ["Every transition is moved up by 1.14 eV, which makes the least direct gap 4.66 eV, as in HSE06. That is also its band gap, to within 0.02 eV.", "The transition across r²SCAN+U's least direct gap, at Γ, is forbidden or nearly so: its Kane energy 2|p|²/m is under 0.01 eV. The first transition at that point whose mean Kane energy is 1 eV or more lies 0.80 eV higher.", "Some polarisation reaches 1 per μm at 4.78 eV, and at 4.95 eV all of them do, a spread of 0.18 eV. The first polarisation lies along b and the last at 57° from a, 90° apart.", "Up to 12 eV, the mean ε₂, smoothed, has a peak of 4.7 at 5.8 eV.", "The remaining notes are on the crystal's structure and ground state.", "The magnetic order is undecided, since the lowest states are too close to rank with confidence."]}, "run_times": {"this_property": ["HSE06 single point with band energies (30 atoms, 20 k-points, bands at 3 k-points, spin-polarised): 6.2 min on 16 vCPUs (AMD EPYC).", "r²SCAN+U single point with independent-particle optics, 2 runs (30 atoms, 128 k-points, spin-polarised): 83 s (1 k-point for the optics, 78 empty bands) and 25 min (110 empty bands) on 16 vCPUs (AMD EPYC).", "Together these used 8.8 vCPU-hours."]}}